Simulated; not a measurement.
{"formula": "Y5Ir4Au", "space_group": "P4/mmm", "property": "relaxed structure and formation energy", "method": {"name": "r²SCAN", "program": "our DFT code", "known_error": "On alloys and other crystals with few anions or none in our tests, it missed measured formation enthalpies by 0.05 eV per atom and volumes by 1.5% on average. Its competing phases and elements may have used any of our builds. Put on one zero, their energies agreed within 0.13 meV per atom in nine of ten, but about one magnetic run in fifty ended in another state."}, "notes": ["A learned potential took the relaxation's first steps, and DFT finished it. No distortion of lower symmetry was looked for, except any that an order of spins or orbitals brings, so the crystal may be unstable against one.", "The values with spin–orbit coupling rest on a further run, with no atom moved and the spins started along c. All the others leave it out. In our tests on six compounds, our DFT code and VASP differed by 0.01 eV per atom on average in the coupling's effect on the formation energy.", "The hull is built from a list of measured and predicted phases of these elements, in the same method. Most of those were relaxed by a learned potential and then loosely by DFT, which in a few left the potential's cell as it was.", "In our tests the cohesive energies of 22 transition metals missed by 0.4 eV per atom on average, and a compound carries its elements' errors in proportion.", "The states at the Fermi level are averaged over about 0.1 eV.", "A label such as Y1 counts that element's sites, in the structure's order.", "The formation energy is relative to hcp Y (ferromagnetic in r²SCAN, unlike the real metal; the moments lower that metal by about 40 meV per Y atom), fcc Ir and fcc Au.", "Our list of phases has no other structure of this formula, so none was compared."], "caution": "Some of these results are doubtful; see the notes after them.", "values": {"formation_energy_eV_per_atom": -0.887, "energy_above_hull_meV_per_atom": 0, "cohesive_energy_eV_per_atom": 6.14, "band_gap_eV": 0.0, "states_at_fermi_level_per_eV_per_atom": 0.28, "unenhanced_sommerfeld_coefficient_mJ_per_K2_per_mol_of_atoms": 0.67, "density_g_per_cm3": 11.38, "volume_Å3_per_atom": 20.57, "magnetic_order": "antiferromagnetic", "kind_of_order_is_decided_in_this_method": false, "net_moment_μB_per_formula_unit": 0.0, "formation_energy_with_spin_orbit_eV_per_atom": -0.869, "band_gap_with_spin_orbit_eV": 0.0, "states_at_fermi_level_with_spin_orbit_per_eV_per_atom": 0.32, "dimensions_of_bonding": 3, "is_polar": false, "nearest_neighbours_Å": {"Y–Ir": 2.94, "Y–Au": 3.11}, "neighbours": {"Y1": "8 Ir at 2.97 Å and 6 Y (4 at 3.41 and 2 at 3.43 Å)", "Y2": "8 Ir (4 at 2.96 and 4 at 2.99 Å) and 6 Y (4 at 3.41, 1 at 3.43 and 1 at 3.44 Å)", "Y3": "4 Ir at 2.94 Å, 4 Au at 3.11 Å and 5 Y (4 at 3.41 and 1 at 3.44 Å)", "Ir1": "8 Y (4 at 2.96 and 4 at 2.97 Å) and 6 Ir (4 at 3.41, 1 at 3.45 and 1 at 3.47 Å)", "Ir2": "8 Y (4 at 2.94 and 4 at 2.99 Å) and 5 Ir (4 at 3.41 and 1 at 3.47 Å)", "Au": "8 Y at 3.11 Å and 4 Au at 3.41 Å"}, "shortest_distances_of_other_pairs_Å": {"Ir–Au": 3.64}, "lowest_mixture_of_other_formulas": [{"formula": "Y4Ir3Au", "space_group": "P4/mmm", "share_of_atoms": 0.8, "formation_energy_eV_per_atom": -0.891, "structure_is_by_analogy": true}, {"formula": "Y4Ir3", "space_group": "R-3m", "share_of_atoms": 0.14, "formation_energy_eV_per_atom": -0.859, "structure_is_from": "Alexandria"}, {"formula": "YIr2", "space_group": "Fd-3m", "share_of_atoms": 0.06, "formation_energy_eV_per_atom": -0.872, "structure_is_from": "the Materials Project"}], "energy_above_that_mixture_meV_per_atom": -2}, "structure": {"cell": {"a": 3.411, "c": 17.678}, "sites": [["Y", "1a", 0, 0, 0], ["Y", "2g", 0, 0, 0.1943], ["Y", "2g", 0, 0, 0.389], ["Ir", "2h", 0.5, 0.5, 0.0976], ["Ir", "2h", 0.5, 0.5, 0.2941], ["Au", "1d", 0.5, 0.5, 0.5]], "relaxed_in": "r²SCAN", "before_relaxation": {"source": "a calculated one from the Alexandria database", "space_group": "P4/mmm", "cell": {"a": 3.444, "c": 17.683}, "sites": [["Y", "1a", 0, 0, 0], ["Y", "2g", 0, 0, 0.1945], ["Y", "2g", 0, 0, 0.3878], ["Ir", "2h", 0.5, 0.5, 0.0978], ["Ir", "2h", 0.5, 0.5, 0.2944], ["Au", "1d", 0.5, 0.5, 0.5]]}}, "notes_on_the_results": {"notes": ["The relaxed crystal is itself among the listed phases, one from Alexandria.", "The magnetic order is undecided, since the lowest states are too close to rank with confidence. DFT often gives a metal weak moments that the real one lacks, so this one's may not be real.", "Its electrons could fill whole bands, but these overlap the next by at least 0.86 eV."]}, "run_times": {"relaxation_and_ground_state": ["The learned potential PET-MAD, first guess at the structure, which DFT may not use (10 atoms): 14 s on 4 vCPUs (AMD EPYC).", "Our DFT code, r²SCAN single point, 18 runs: from 9 s (10 atoms, 162 k-points, light settings) to 66 s (10 atoms, 400 k-points, spin-polarised) on 4 vCPUs (AMD EPYC), summing to 9.4 min.", "Our DFT code, r²SCAN single point, 15 runs (20 atoms, spin-polarised, light settings): from 11 s to 45 s (both of those: 100 k-points) on 16 vCPUs (AMD EPYC), summing to 5.5 min.", "Our DFT code, r²SCAN relaxation, 5 runs (10 atoms, spin-polarised, 4 steps): from 15 s (256 k-points) to 38 s (400 k-points) on 16 vCPUs (AMD EPYC), summing to 2.2 min.", "Our DFT code, r²SCAN single point (20 atoms, 100 k-points, spin-polarised, light settings): 22 s on 16 vCPUs (AMD EPYC).", "Our DFT code, r²SCAN single point with band energies (10 atoms, 400 k-points, bands at 126 k-points, spin-polarised): 34 s on 16 vCPUs (AMD EPYC).", "Our DFT code, r²SCAN single point with density of states (10 atoms, 98 k-points, 784-point k-mesh for the density of states, spin-polarised): 18 s on 16 vCPUs (AMD EPYC).", "Our DFT code, r²SCAN+SOC single point with density of states (10 atoms, 98 k-points, 784-point k-mesh for the density of states): 41 s on 16 vCPUs (AMD EPYC).", "Together these used 3.2 vCPU-hours."]}}